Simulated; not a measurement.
{"formula": "BaRhPdAl5", "space_group": "Imm2", "property": "orbital make-up of the electronic states", "method": {"name": "r²SCAN, with Löwdin's projections of the states", "program": "our DFT code", "known_error": "In our tests on 61 crystals, our DFT code and VASP agreed within 0.05 eV on a centre and 1 point on a share nine times in ten, but another choice of orbitals often changes a share by 10 to 60% of itself, and typically moves a centre by 0.1 eV, or by 0.3 for an early metal's d and 0.7 for a metal's p."}, "notes": ["Our DFT code projects the states on free atoms' orbitals, made orthogonal by Löwdin's method, and our own script averages over energy, so counts and shares are approximate.", "A shell's centre is the mean energy of the middle 80% of its filled states, over all its element's atoms, and its marks are the means around their 10% and 90% points. Its count includes its share of the bonds, so a formally empty shell has one too.", "Energies are from the Fermi level, and states are counted down to −12 eV, or −17 for Ba 5p and Al 3p. A shell may have gaps between its marks, so its centre is a mean and needn't be a level. Weight in a distant band can pull a mark far out, and the centre too.", "Densities of states are of both spins, and are converged to about 5%, except beside narrow peaks and in dips. Those at the Fermi level are averaged over about 0.1 eV, so beside a steep edge they take in its tail.", "The rest of the states lies in shells that aren't named, such as most elements' outer s, or in no orbital, as between the atoms. Most metals' empty p shells aren't projected on, so their neighbours' counts and shares take in part of that weight.", "The empty d shell of Ba is projected on for the shares, and not for the counts.", "The d shell of Ba is wide enough to take in part of the neighbours' states, so its weight at the Fermi level can be too high.", "These states are calculated without spin–orbit coupling, which would split Ba 5p."], "values": {"filled_shells": {"Ba 5p": {"electrons_per_atom": 5.9, "centre_eV": -13.17, "lower_mark_eV": -13.3, "upper_mark_eV": -11.8}, "Rh 4d": {"electrons_per_atom": 8.6, "centre_eV": -2.98, "lower_mark_eV": -4.5, "upper_mark_eV": -1.3}, "Pd 4d": {"electrons_per_atom": 9.3, "centre_eV": -4.19, "lower_mark_eV": -5.4, "upper_mark_eV": -2.6}, "Al 3p": {"electrons_per_atom": 2.2, "centre_eV": -3.03, "lower_mark_eV": -7.1, "upper_mark_eV": -0.5}}, "states_at_the_fermi_level_per_eV_per_atom": 0.37, "mean_states_per_eV_per_atom_in_ranges_from_the_fermi_level": {"−1.5 to 0 eV": 0.52, "−0.3 to 0 eV": 0.4, "0 to 0.3 eV": 0.35, "0 to 1.5 eV": 0.29}, "shares_at_the_fermi_level_percent": {"Al 3p": 55, "Rh 4d": 13, "Ba 5d": 13, "Pd 4d": 5, "the rest": 14}, "states_at_the_fermi_level_per_eV_per_atom_of_its_element": {"Ba 5d": 0.4, "Rh 4d": 0.4, "Pd 4d": 0.14, "Al 3p": 0.33}}, "structure": {"cell": {"a": 4.194, "b": 7.326, "c": 10.31}, "sites": [["Ba", "2a", 0, 0, 0], ["Rh", "2b", 0, 0.5, 0.2267], ["Pd", "2b", 0, 0.5, 0.7689], ["Al", "2b", 0, 0.5, 0.9997], ["Al", "4d", 0, 0.1836, 0.6657], ["Al", "4d", 0, 0.1902, 0.3343]], "relaxed_in": "r²SCAN", "starting_structure": "a calculated one from the Open Quantum Materials Database"}, "ground_state": {"method": "r²SCAN", "program": "our DFT code", "energy_above_hull_meV_per_atom": 23, "magnetic_order": "none"}, "notes_on_the_results": {"notes": ["Within 1.5 eV of the Fermi level the density of states, per eV and atom and averaged over about 0.1 eV, is highest (0.66) at −0.70 eV. Within 1.5 eV of the Fermi level it is lowest (0.23) at +1.45 eV."]}, "run_times": {"this_property": ["Our DFT code, r²SCAN single point with density of states, 2 runs (8 atoms, 10×10×10 k-mesh, 18×18×18 k-mesh for the density of states): 57 to 60 s each on 16 vCPUs (AMD EPYC).", "Of these, the runs added for the analysis of the shells (methods run: r²SCAN) used 16 vCPU-minutes.", "Of these, the runs added for the analysis of the Fermi level (methods run: r²SCAN) used 15 vCPU-minutes.", "A calculation may also rest on runs that weren't added for it."]}}